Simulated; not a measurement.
{"reaction": "ZrCl3(StBu) → ZrCl3 + StBu", "what": "Loss of StBu from (tert-butanethiolato)trichlorozirconium as a radical, in the gas", "ligands": {"StBu": "tert-butanethiolato"}, "about": "Each species is calculated as one uncharged molecule in vacuum, in its lowest form found, whatever its form in a real solid, liquid or vapour. Molecules are chosen to fill series, and some have never been made.", "series": ["Loss of StBu from MCl3(StBu) as a radical, in the gas", "Loss of X from ZrCl3X as a radical, in the gas"], "method": {"program": "The DFT code, in Gaussian basis sets, with all electrons and scalar relativity (X2C).", "structures": "Shapes, conformers and spins were searched with the learned potential OrbMol-v2. The lowest few of each spin were then relaxed in PBE0-D3(BJ), which also gave the harmonic vibrations. That used x2c-TZVPPall on C and H, and the energies' basis on other atoms.", "energies": "Single points on those structures, each with a search for lower electronic states, in x2c-TZVPPall (quadruple zeta from K on) with added diffuse functions, and with no counterpoise correction. Open shells are unrestricted, and so is a singlet where that lowers it. Each species has the spin that is lowest in ωB97M-V, which is the main method. ωB97M(2) is a double hybrid. Its second-order term can fail badly for a partly filled d shell, above all in the first row.", "CCSD(T)": "On restricted Hartree–Fock orbitals, in x2c-TZVPPall, plus MP2's change on going to x2c-QZVPPall with added diffuse functions. Hf to Hg instead have cc-pwCVTZ-PP and cc-pwCVQZ-PP, with core potentials. The valence is correlated, with any shells just under it, and the rest is frozen. It isn't extrapolated to a complete basis.", "thermal_terms": "An ideal gas at 1 bar, of rigid rotors with PBE0-D3(BJ)'s unscaled harmonic vibrations. The entropy of modes under about 100 cm⁻¹ is damped by Grimme's formula. Only one conformer counts, so entropies and free energies of floppy molecules are rough. All the methods share these terms, and the spin–orbit shift.", "charges_and_bond_orders": "Intrinsic charges and spin populations come from the DFT code's own form of intrinsic atomic orbitals, and bond orders are Wiberg–Mayer indices in similar orbitals.", "spin_orbit_coupling": "Its shift is that of self-consistent two-component PBE0, in a triple-zeta basis with spin–orbit core potentials on heavy atoms. A light degenerate radical has its first-order lowering instead, and a free F, Cl or Br atom has its hydride's shift plus that lowering (an atom's from the DFT code's built-in PBE atom)."}, "check_against_measurements": "This reaction counts as unchecked, as the check had too few cases like it. On 30 measured transition metals' bond enthalpies (nearly all to F, Cl or methyl, and none of them to Zr or Hf), ωB97M-V is off by a mean of 18 kJ/mol (4.8%), and passes the marks that were set beforehand.", "check_of_the_search": "Of 139 random reactions that were searched again, with 2.5 times the effort and other random starts, 0 of 263 species and 2 of 32 saddles came out over 4 kJ/mol lower. The largest fall in a barrier was 41 kJ/mol (13%). The reaction enthalpies moved by a mean of 0.1 kJ/mol (0.04%). That leaves out 1 whose repeat hadn't ended.", "products_less_reactants": {"enthalpy_at_298_K_kJ_per_mol": {"ωB97M-V": 346.6, "PBE0-D3(BJ)": 350.0, "r²SCAN-D4": 350.4, "ωB97M(2)": 352.8, "CCSD(T)": 353.1}, "agreement": "The 5 values agree on its sign. They span 6 kJ/mol, or 2% of ωB97M-V's.", "its_parts_kJ_per_mol": {"ωB97M-V electronic energy": 355.6, "spin–orbit shift": -2.3, "PBE0-D3(BJ) zero-point energy": -6.9, "heating to 298 K": 0.3}, "PBE0-D3(BJ)_entropy_at_298_K_J_per_mol_K": 174, "ωB97M-V_Gibbs_energy_at_1_bar_kJ_per_mol": {"298 K": 295, "500 K": 257, "700 K": 219}, "D3(BJ)_dispersion's_part_of_PBE0's_value_kJ_per_mol": 22.3}, "the_broken_bond_in_PBE0-D3(BJ)": {"ligand": "StBu", "distances_Å": {"Zr–S": 2.387}, "bond_order": 1.18, "relaxed_force_constant_N_per_m": 208, "ligand's_intrinsic_charge_e": -0.18, "ligand's_Bader_charge_e": -0.45, "electronic_energy_to_part_the_unrelaxed_fragments_kJ_per_mol": 382, "their_relaxation_afterwards_kJ_per_mol": {"the rest": -21, "the ligand": -3}}, "ceilings_on_the_rate": {"method": "A rough ceiling, as no path was searched: the equilibrium constant, times the rate at which the two products would rejoin if every collision of hard spheres 5 Å across did so, and at most kT/h. A barrier to rejoining, a change of spin or the need to line up makes the real rate lower, perhaps by powers of ten. It's the forward rate alone, in the high-pressure limit, so a small molecule at a reactor's pressure can be far slower, and a surface far faster. The rates aren't checked against measurements, and an error of 10 kJ/mol changes one 8-fold at 300 °C. The methods share their entropies, whose error can be tenfold too, and isn't in the spread.", "200 °C": {"log10_of_the_rate_per_s": {"ωB97M-V": -19.2, "PBE0-D3(BJ)": -19.6, "r²SCAN-D4": -19.6, "ωB97M(2)": -19.9, "CCSD(T)": -19.9}, "spread_across_methods_in_powers_of_ten": 0.7, "in_ωB97M-V": {"set_by": "the products' parting", "ΔH_kJ_per_mol": 345, "log10_of_the_prefactor_of_exp(−ΔH/RT)_per_s": 18.9}}, "300 °C": {"log10_of_the_rate_per_s": {"ωB97M-V": -12.5, "PBE0-D3(BJ)": -12.8, "r²SCAN-D4": -12.8, "ωB97M(2)": -13.1, "CCSD(T)": -13.1}, "spread_across_methods_in_powers_of_ten": 0.6, "in_ωB97M-V": {"set_by": "the products' parting", "ΔH_kJ_per_mol": 344, "log10_of_the_prefactor_of_exp(−ΔH/RT)_per_s": 18.8}}, "400 °C": {"log10_of_the_rate_per_s": {"ωB97M-V": -7.8, "PBE0-D3(BJ)": -8.0, "r²SCAN-D4": -8.1, "ωB97M(2)": -8.3, "CCSD(T)": -8.3}, "spread_across_methods_in_powers_of_ten": 0.5, "in_ωB97M-V": {"set_by": "the products' parting", "ΔH_kJ_per_mol": 342, "log10_of_the_prefactor_of_exp(−ΔH/RT)_per_s": 18.8}}}, "species": [{"species": "ZrCl3(StBu)", "name": "(tert-butanethiolato)trichlorozirconium", "formula": "C4H9Cl3SZr", "spin": "singlet", "starts_relaxed": {"by the learned potential": 24, "by DFT, until clearly higher": 2}, "in_PBE0-D3(BJ)": {"bonds_to_the_centre": [{"ligand": "Cl", "count": 2, "distances_Å": {"Zr–Cl": 2.336}, "bond_order": 0.99, "relaxed_force_constant_N_per_m": 228, "ligand's_intrinsic_charge_e": -0.36}, {"ligand": "Cl", "count": 1, "distances_Å": {"Zr–Cl": 2.32}, "bond_order": 1.08, "relaxed_force_constant_N_per_m": 241, "ligand's_intrinsic_charge_e": -0.31}, {"ligand": "StBu", "count": 1, "distances_Å": {"Zr–S": 2.387}, "bond_order": 1.18, "relaxed_force_constant_N_per_m": 208, "ligand's_intrinsic_charge_e": -0.18}], "angles_degrees": {"Cl–Zr–Cl": [110, 111], "Cl–Zr–S": [104, 109, 112]}, "centre's_charge_e": {"intrinsic": 1.19, "Bader": 2.29}, "dipole_moment_D": 3.13, "highest_filled_level_eV": -7.6, "orbital_gap_eV": 4.96, "zero_point_energy_kJ_per_mol": 334.2, "entropy_at_298_K_J_per_mol_K": 498, "strongest_harmonic_infrared_bands_[cm⁻¹,km/mol]": [[410, 95], [421, 114], [441, 81], [1177, 96], [3044, 41]], "atoms_Å": "Zr 0.000 0.000 0.000; Cl 1.577 -0.768 1.543; Cl -2.060 -1.031 0.386; Cl -0.178 2.310 0.125; C -0.776 -2.570 -3.120; C 0.597 -2.261 -2.549; C 1.689 -2.570 -3.561; C 0.838 -3.032 -1.263; S 0.690 -0.419 -2.246; H -0.835 -3.636 -3.358; H -1.565 -2.335 -2.406; H -0.959 -2.005 -4.035; H 1.659 -3.636 -3.804; H 1.547 -2.004 -4.482; H 2.676 -2.336 -3.161; H 0.836 -4.105 -1.478; H 0.043 -2.863 -0.529; H 1.797 -2.778 -0.814"}}, {"species": "ZrCl3", "name": "zirconium trichloride", "formula": "Cl3Zr", "spin": "doublet", "⟨S²⟩_in_ωB97M-V": 0.751, "starts_relaxed": {"by the learned potential": 16, "by DFT, until clearly higher": 5}, "in_PBE0-D3(BJ)": {"bonds_to_the_centre": [{"ligand": "Cl", "count": 3, "distances_Å": {"Zr–Cl": 2.327}, "bond_order": 1.03, "relaxed_force_constant_N_per_m": 235, "ligand's_intrinsic_charge_e": -0.36}], "angles_degrees": {"Cl–Zr–Cl": [120]}, "centre's_charge_e": {"intrinsic": 1.07, "Bader": 1.92}, "centre's_intrinsic_spin_population": 1.05, "dipole_moment_D": 0.0, "highest_filled_level_eV": -6.25, "orbital_gap_eV": 3.61, "zero_point_energy_kJ_per_mol": 8.6, "entropy_at_298_K_J_per_mol_K": 342, "strongest_harmonic_infrared_bands_[cm⁻¹,km/mol]": [[423, 245]], "atoms_Å": "Zr 0.000 0.000 0.000; Cl 0.529 -2.262 0.126; Cl -2.108 0.664 -0.728; Cl 1.581 1.598 0.600"}}, {"species": "StBu", "name": "tert-butanethiyl radical", "formula": "C4H9S", "smiles": "CC(C)(C)[S]", "spin": "doublet", "⟨S²⟩_in_ωB97M-V": 0.753}], "run_times": ["search over shapes, conformers and spins, with the learned potential OrbMol-v2, 3 runs (4 to 18 atoms): 11 to 86 s each on 4 vCPUs (AMD EPYC).", "PBE0-D3(BJ) relaxations and vibrations, in the DFT code (18 atoms): 358 s on 8 vCPUs (AMD EPYC).", "single points in four functionals, with PBE0's charges and bond orders, in the DFT code (18 atoms): 185 s on 8 vCPUs (AMD EPYC).", "PBE0-D3(BJ) relaxations and vibrations, in the DFT code, 2 runs (4 to 14 atoms): 130 to 356 s each on 4 vCPUs (AMD EPYC).", "single points in four functionals, with PBE0's charges and bond orders, in the DFT code, 2 runs (4 to 14 atoms): 59 to 138 s each on 4 vCPUs (AMD EPYC).", "PBE0 single points without and with spin–orbit coupling, in the DFT code (18 atoms): 22 s on 8 vCPUs (AMD EPYC).", "CCSD(T) in a triple-zeta basis, and MP2 in a quadruple-zeta one, in the DFT code (18 atoms): 459 s on 32 vCPUs (AMD EPYC).", "PBE0 single points without and with spin–orbit coupling, in the DFT code, 2 runs (4 to 14 atoms): 27 to 82 s each on 4 vCPUs (AMD EPYC).", "CCSD(T) in a triple-zeta basis, and MP2 in a quadruple-zeta one, in the DFT code (4 atoms): 82 s on 8 vCPUs (AMD EPYC).", "CCSD(T) in a triple-zeta basis, and MP2 in a quadruple-zeta one, in the DFT code (14 atoms): 287 s on 16 vCPUs (AMD EPYC).", "PBE0-D3(BJ) single points of the two unrelaxed fragments, in the DFT code (4 atoms): 19 s on 8 vCPUs (AMD EPYC)."]}